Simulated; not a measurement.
{"film": "amorphous Ga–Zn oxide (Ga:Zn = 1:2)", "defect": "one added H", "series": "Added H atoms in amorphous Ga–Zn oxide (Ga:Zn = 1:2), from site to site", "method": "Plane-wave PAW DFT in our DFT code, at the one k-point (¼, ¼, ¼) and at the film's own fixed lattice. r²SCAN found the structures, with the middle of a smooth cutoff at 330 eV in the searches and then at 540 eV. HSE06, DD-PBE0 and HISS are single points at those structures, at 510 eV. DD-PBE0 has 1/ε∞ = 0.302 of exact exchange, by the film's calculated ε∞, and HISS is a double range-separated hybrid. An even number of electrons was relaxed without spin, and then tested for a lower magnetic state in r²SCAN, but in the hybrids only at saddles with a narrow gap. \"HSE06, relaxed\" is no single point, but has each structure converged again in HSE06. At each charge DFT relaxed starting structures about the site, and for a full shell that stayed there a learned potential proposed more. The lowest form at the site was taken, which needn't be the lowest in the cell. Where hops were searched, it then settled, step by step, into any lower minimum that it reaches with its electrons kept, either over less than 0.2 eV or, if that minimum is no hop away, by a way no higher than its lowest hop. Values are for the settled form unless they say otherwise. H was searched throughout one sphere, of radius 3.5 Å about an O, so its forms lie at different places. At +1 it's a hydroxyl. At −1 it was searched as H⁻ on metal, and separately as a hydroxyl beside two electrons that metals trap within 4.2 Å of the H, and a level takes the lower of those in each method unless it says otherwise. That second search mostly began by drawing two metals together as the O between them made way. It had no learned potential, hops or settling, so how fast its form arises is unknown, and charge 0 wasn't started from it. A hop moves an O or H by over 1.5 Å to another site, or changes what an H is bonded to. It keeps any trapped electrons at every minimum and saddle on its way, and in r²SCAN has a barrier back of at least 0.15 eV. Its barrier is r²SCAN's highest saddle over the start, with no zero-point energy or correction for images. Where it has several, those within 0.1 eV of that one were tested too, and some lower ones, as where its prefactor is large. Its rate adds the waiting time over any of them that lengthens the wait by a quarter or more in some method. An untested one may still be the slowest. A rate is along that one way, and counts no time in any minimum but the start. A hop's end may fall further. A single hop may be undone, so these aren't the activation energies of diffusion. Climbing-image nudged elastic bands (NEBs) ran towards the likeliest neighbouring minima. A saddle was sought at each hump, and any that converged was relaxed down both sides, until saddles, or NEBs with no hump, joined the two ends, or a few rounds had run. The lowest hops found are given, with each sort of end in turn. Rates are from harmonic transition-state theory with quantum modes and no thermal expansion, times Skodje and Truhlar's tunnelling factor for a parabolic barrier. A prefactor is one saddle's rate divided by exp(−barrier/kT), so it includes the zero-point energy, which the barrier leaves out. Every method's rate has r²SCAN's prefactor, in which any other mode within 15 cm⁻¹ of zero counts as 15. The modes are the whole cell's, at the lower cutoff. Structures and charges are r²SCAN's. In, Ga and Zn count as bonded to O within 2.65, 2.35 and 2.5 Å, and to H within 2.45, 2.2 and 2.25. A bond to O is broken or made if it passes that by 0.15 Å on both sides. Coordinates are in Å from the O, the vacant site, the H or the middle of two H.", "film's_making": "The film is modelled by 7 cubic, periodic and stoichiometric cells of 156 atoms, with no surface and no hydrogen of their own. A learned potential cooled each from a melt, at 30 K/ps from 1,900 to 700 K, at no pressure. Most compositions were cooled more slowly, but those like this one then tend to crystallise. 1 more of this film's cells was dropped for beginning to crystallise. r²SCAN relaxed the cells to zero pressure, though a cube keeps a shear stress of about 1 GPa, and aged them: it put a vacancy (neutral, and +2) or a proton at each O, or a hydride beside each metal atom, relaxed, undid that and relaxed again, and kept any form that was over 0.04 eV lower with no O–O or metal–metal bond. A wider search can still find lower ones. A sputtered or ALD film isn't made so, and its structure may differ.", "known_errors": "At 34 sites r²SCAN's search was repeated with twice the effort and another seed. Of their 50 lowest barriers, 37 stayed within 0.05 eV. The rest moved by a median of 24%, and three several-fold, mostly as the defect began in another form. At the full cutoff and with opposite finite differences, 12 hops' r²SCAN prefactors moved by 0.08 of a decade (root mean square; 20%), but the harmonic approximation itself wasn't tested. Converged again in cells eight times as large, in r²SCAN at the lower cutoff, 61 barriers moved by 0.10 eV (root mean square; 12% of their mean), and most where the defect rearranges the film widely. Nine more had saddles whose filled level lay over r²SCAN's conduction edge or within 0.3 eV of it, and at least four of those ionised. Even with their electrons kept at the defect, the nine fell by 25% on average (17% in HSE06 at those structures), and two by over 75%. At the same structures, 31 r²SCAN barriers differed in VASP by 0.05 eV (root mean square; 6%). Against the RPA at the same structures, 36 barriers of defects with H were on average 12% lower in r²SCAN, and 7 to 8% in HSE06 and DD-PBE0, while HISS's scattered by 12%. For 24 of bare vacancies, the root mean square difference was 5% in HSE06 and DD-PBE0, 10% in r²SCAN and 14% in HISS. ", "lab_check": "We found no measurement of single hops in a film, or of H⁻'s, so only H⁺'s long-range diffusion was tested. For H⁺ in crystalline In₂O₃, HSE06's diffusivity at 450 °C was 6 times the measured one, within our bar of 30 times, but its activation energy was 44% (0.21 eV) too high, which misses our bar of 25%. In amorphous InGaZnO₄, HSE06's diffusivity (a geometric mean of eight cells) was off from four measured ones by a factor of 12 (from the logarithms' root mean square), within the bar of 30, being about 12 times too low at 100 °C and 19 times too high at 400. Its activation energy was 54% (0.44 eV) over the slope through those four, which misses the bar of 25%, and the other methods' were 46 to 68% over. The search was widened after the first comparison, in which HSE06 had a factor of 14 and 61%. The four are from one study, by way of a later paper's figure, of films rich in H whose ratio we took to be 1:1:1, and don't lie on one line: deuterium's slope up to 200 °C is 0.89 eV, and H's from 300 °C is 1.29. In crystalline ZnO, where we set no bar as measured slopes disagree, HSE06's diffusivity at 300 °C was about 85 times two measured ones, which traps may lower. Models of films' anneals and transistors' drift that were built on like calculations have missed their tests against measurements.", "cell": {"atoms": "Ga24 Zn48 O84", "side_Å": 12.61, "film's_density_g/cm³": 5.14}, "site": "cell 3, site 113, an O that was chosen at random, apart from its cell's others", "charges": [{"charge": "+1", "start": {"hydrogen_is": "a hydroxyl", "hydrogen": [{"nearest_O_Å": 0.979, "next_O_Å": 1.89, "between_those_O_Å": 2.84, "nearest_O's_metals": "Zn at 2.04 Å (4 O), Zn at 2.05 Å (4 O), Zn at 2.12 Å (4 O)", "Bader_charge_e": 0.58}]}, "search": "17 relaxations at neighbouring places, 36 NEBs and 39 saddles", "hops": [{"hop": "the proton moves to another O", "saddles_on_the_way": 1, "H_moves_Å": [0.41], "film's_change": {"furthest_move": "Ga by 0.79 Å", "move_over_0.5_Å": "1 Ga, 1 Zn and 1 O", "bonds_broken": "1 Ga–O and 1 Zn–O", "bonds_made": "1 Ga–O and 1 Zn–O"}, "saddle": {"its_unstable_mode_moves_most": "O", "hydrogen": [{"nearest_O_Å": 1.014, "next_O_Å": 1.64, "between_those_O_Å": 2.64, "nearest_O's_metals": "Zn at 2.03 Å (4 O), Zn at 2.03 Å (4 O), Zn at 2.05 Å (4 O)", "Bader_charge_e": 0.6}], "moving_O's_metals": "Ga at 1.81 Å (4 O), Zn at 1.89 Å (4 O)", "atoms_within_3.5_Å_of_the_moving_O_xyz": "O 0.00 0.00 0.00; H -0.37 1.38 0.81; Ga -1.19 0.51 -1.27; Zn 1.57 -0.14 1.04; Ga 0.15 -2.61 0.17; O -0.78 2.14 1.34; O 1.84 -2.00 0.64; O -2.76 0.49 -0.30; O -0.97 -2.43 1.63; O 0.99 0.01 2.97; O -1.02 2.42 -1.72; Zn -2.55 1.15 1.46; O -1.40 -0.28 -2.88; O -0.22 -2.80 -1.62; Zn -0.66 -1.12 3.08; O 3.22 0.86 0.93", "imaginary_wavenumber_cm⁻¹": 91}, "end": {"hydrogen_is": "a hydroxyl", "hydrogen": [{"nearest_O_Å": 1.026, "next_O_Å": 1.52, "between_those_O_Å": 2.54, "nearest_O's_metals": "Ga at 1.87 Å (4 O), Zn at 1.95 Å (4 O)", "Bader_charge_e": 0.61}]}, "end_over_the_start_eV": {"r²SCAN": 0.06, "HSE06": 0.05, "DD-PBE0": 0.03, "HISS": -0.02, "HSE06, relaxed": 0.05}, "barrier_eV": {"r²SCAN": 0.25, "HSE06": 0.27, "DD-PBE0": 0.26, "HISS": 0.23, "HSE06, relaxed": 0.27}, "barrier's_range_across_methods": {"eV": 0.04, "percent_of_their_mean": 16}, "zero-point_change_eV": -0.01, "rates": {"100 °C": {"prefactor_THz": 6.5, "log10_of_the_rate_per_second": {"r²SCAN": 9.5, "HSE06": 9.2, "DD-PBE0": 9.3, "HISS": 9.7, "HSE06, relaxed": 9.1}, "range_in_decades": 0.5, "H's_rate_over_D's": 1.2}, "250 °C": {"prefactor_THz": 6.2, "log10_of_the_rate_per_second": {"r²SCAN": 10.4, "HSE06": 10.2, "DD-PBE0": 10.3, "HISS": 10.6, "HSE06, relaxed": 10.2}, "range_in_decades": 0.4, "H's_rate_over_D's": 1.2}, "400 °C": {"prefactor_THz": 5.9, "log10_of_the_rate_per_second": {"r²SCAN": 10.9, "HSE06": 10.8, "DD-PBE0": 10.8, "HISS": 11.0, "HSE06, relaxed": 10.7}, "range_in_decades": 0.3, "H's_rate_over_D's": 1.1}}}, {"hop": "the proton moves to another O", "saddles_on_the_way": 2, "H_moves_Å": [3.89], "film's_change": {"furthest_move": "O by 0.71 Å", "move_over_0.5_Å": "1 O and 1 Zn", "bonds_broken": "1 Zn–O", "bonds_made": "1 Zn–O"}, "saddle": {"its_unstable_mode_moves_most": "H", "hydrogen": [{"nearest_O_Å": 1.158, "next_O_Å": 1.37, "between_those_O_Å": 2.52, "nearest_O's_metals": "Ga at 1.96 Å (4 O), Zn at 2.02 Å (5 O), Zn at 2.04 Å (4 O)", "Bader_charge_e": 0.61}], "atoms_within_3.5_Å_of_the_moving_H_xyz": "H 0.00 0.00 0.00; O -0.50 0.83 0.64; O 0.81 -0.95 -0.59; Zn 0.72 0.29 2.18; Zn 0.64 2.42 0.14; Zn 0.94 -0.11 -2.41; O -2.09 -1.37 -0.79; Zn -0.36 -2.46 -0.98; O 1.83 1.44 -1.34; Ga -2.29 1.60 0.58; Zn -2.32 -1.29 1.18; Zn 2.15 -1.87 0.59; O 2.06 1.64 1.53; Ga -2.32 0.06 -2.04; O 1.32 -1.59 2.35; O -2.44 1.71 -1.23; Ga 3.05 1.08 0.03; O -0.91 0.14 -3.23", "imaginary_wavenumber_cm⁻¹": 830}, "end": {"hydrogen_is": "a hydroxyl", "hydrogen": [{"nearest_O_Å": 0.98, "next_O_Å": 2.24, "between_those_O_Å": 3.1, "nearest_O's_metals": "Ga at 1.97 Å (4 O), Zn at 2.05 Å (5 O), Zn at 2.09 Å (4 O)", "Bader_charge_e": 0.6}]}, "end_over_the_start_eV": {"r²SCAN": 0.6, "HSE06": 0.62, "DD-PBE0": 0.61, "HISS": 0.61, "HSE06, relaxed": 0.61}, "barrier_eV": {"r²SCAN": 0.76, "HSE06": 0.8, "DD-PBE0": 0.82, "HISS": 0.87, "HSE06, relaxed": 0.79}, "barrier's_range_across_methods": {"eV": 0.11, "percent_of_their_mean": 14}, "zero-point_change_eV": -0.12, "rates": {"100 °C": {"prefactor_THz": 170.0, "log10_of_the_rate_per_second": {"r²SCAN": 4.0, "HSE06": 3.5, "DD-PBE0": 3.1, "HISS": 2.5, "HSE06, relaxed": 3.5}, "range_in_decades": 1.5, "H's_rate_over_D's": 3.3}, "250 °C": {"prefactor_THz": 60.0, "log10_of_the_rate_per_second": {"r²SCAN": 6.5, "HSE06": 6.1, "DD-PBE0": 5.9, "HISS": 5.4, "HSE06, relaxed": 6.1}, "range_in_decades": 1.1, "H's_rate_over_D's": 2.5}, "400 °C": {"prefactor_THz": 34.0, "log10_of_the_rate_per_second": {"r²SCAN": 7.9, "HSE06": 7.6, "DD-PBE0": 7.4, "HISS": 7.0, "HSE06, relaxed": 7.6}, "range_in_decades": 0.8, "H's_rate_over_D's": 2.1}}}, {"hop": "the proton moves to another O", "saddles_on_the_way": 4, "at_the_highest": "a rearrangement on the way", "H_moves_Å": [3.28], "film's_change": {"furthest_move": "O by 1.34 Å", "move_over_0.5_Å": "2 O, 2 Zn and 1 Ga", "bonds_broken": "1 Ga–O and 3 Zn–O", "bonds_made": "1 Ga–O and 2 Zn–O"}, "saddle": {"its_unstable_mode_moves_most": "O", "hydrogen": [{"nearest_O_Å": 0.989, "next_O_Å": 1.84, "between_those_O_Å": 2.8, "nearest_O's_metals": "Zn at 1.99 Å (4 O), Zn at 2.06 Å (4 O), Ga at 2.12 Å (4 O)", "Bader_charge_e": 0.62}], "moving_O's_metals": "Zn at 1.87 Å (4 O), Zn at 1.88 Å (4 O), Zn at 1.88 Å (4 O)", "atoms_within_3.5_Å_of_the_moving_O_xyz": "O 0.00 0.00 0.00; Zn 1.53 -0.84 -0.68; Zn -1.06 0.83 -1.31; Zn 0.02 0.85 1.67; Ga -0.32 -2.25 1.41; O -0.49 -0.86 2.56; O 1.19 -2.58 0.45; O -1.59 -0.70 -2.38; O 1.98 0.92 2.17; O -2.63 1.85 -0.31; O -1.36 2.18 2.01; O 1.52 -1.88 -2.29; O 3.40 -0.30 -0.64; O -0.78 2.10 -2.68", "imaginary_wavenumber_cm⁻¹": 77}, "end": {"hydrogen_is": "a hydroxyl", "hydrogen": [{"nearest_O_Å": 0.974, "next_O_Å": 1.92, "between_those_O_Å": 2.83, "nearest_O's_metals": "Zn at 1.91 Å (4 O), Zn at 1.93 Å (4 O)", "Bader_charge_e": 0.6}]}, "end_over_the_start_eV": {"r²SCAN": 0.53, "HSE06": 0.49, "DD-PBE0": 0.43, "HISS": 0.27, "HSE06, relaxed": 0.48}, "barrier_eV": {"r²SCAN": 0.87, "HSE06": 0.88, "DD-PBE0": 0.86, "HISS": 0.79, "HSE06, relaxed": 0.88}, "barrier's_range_across_methods": {"eV": 0.1, "percent_of_their_mean": 11}, "zero-point_change_eV": 0.05, "rates": {"100 °C": {"prefactor_THz": 0.6, "log10_of_the_rate_per_second": {"r²SCAN": 0.0, "HSE06": -0.2, "DD-PBE0": 0.1, "HISS": 1.1, "HSE06, relaxed": -0.2}, "range_in_decades": 1.3, "H's_rate_over_D's": 1.1}, "250 °C": {"prefactor_THz": 0.76, "log10_of_the_rate_per_second": {"r²SCAN": 3.5, "HSE06": 3.4, "DD-PBE0": 3.6, "HISS": 4.3, "HSE06, relaxed": 3.4}, "range_in_decades": 0.9, "H's_rate_over_D's": 1.0}, "400 °C": {"prefactor_THz": 0.84, "log10_of_the_rate_per_second": {"r²SCAN": 5.4, "HSE06": 5.3, "DD-PBE0": 5.5, "HISS": 6.0, "HSE06, relaxed": 5.3}, "range_in_decades": 0.7, "H's_rate_over_D's": 1.0}}}]}, {"charge": "−1", "start": {"hydrogen_is": "H on metal", "hydrogen": [{"nearest_O_Å": 2.471, "its_metals": "Zn at 1.63 Å (3 O), Zn at 1.73 Å (4 O), Zn at 1.97 Å (4 O)", "Bader_charge_e": -0.43}]}, "search": "22 relaxations at neighbouring places, 17 NEBs and 20 saddles", "ionising": "It can give electrons to the conduction band, as it becomes a hydroxyl. In r²SCAN the lowest such way found has its top 1.38 eV over the start. That is only an upper bound, and has no rate, since the band lies well over its true edge at this k-point.", "hops": [{"hop": "H moves among the metals", "saddles_on_the_way": 1, "H_moves_Å": [3.1], "film's_change": {"furthest_move": "Zn by 1.60 Å", "move_over_0.5_Å": "1 Zn and 1 O", "bonds_broken": "4 Zn–O"}, "saddle": {"its_unstable_mode_moves_most": "H", "hydrogen": [{"nearest_O_Å": 2.499, "its_metals": "Zn at 1.59 Å (2 O)", "Bader_charge_e": -0.43}], "atoms_within_3.5_Å_of_the_moving_H_xyz": "H 0.00 0.00 0.00; Zn -0.31 0.88 -1.29; Zn -0.11 0.60 2.29; O -0.04 -1.38 2.08; Ga 1.43 -2.04 1.20; O -2.01 0.71 1.81; Zn -1.99 -1.26 1.59; O 0.81 2.40 -1.30; O -1.49 0.10 -2.52; O 2.74 -0.85 0.76; Zn -2.46 -0.99 -1.35; O -1.98 -2.38 0.02; O 1.44 1.76 2.12; Zn 1.20 2.87 0.52; Zn -1.88 2.65 1.14", "imaginary_wavenumber_cm⁻¹": 74}, "end": {"hydrogen_is": "H on metal", "hydrogen": [{"nearest_O_Å": 2.611, "its_metals": "Zn at 1.63 Å (2 O), Ga at 1.98 Å (4 O)", "Bader_charge_e": -0.44}]}, "end_over_the_start_eV": {"r²SCAN": 0.18, "HSE06": 0.14, "DD-PBE0": 0.15, "HISS": 0.11, "HSE06, relaxed": 0.14}, "barrier_eV": {"r²SCAN": 0.38, "HSE06": 0.38, "DD-PBE0": 0.38, "HISS": 0.34, "HSE06, relaxed": 0.38}, "barrier's_range_across_methods": {"eV": 0.04, "percent_of_their_mean": 11}, "zero-point_change_eV": -0.04, "rates": {"100 °C": {"prefactor_THz": 14.0, "log10_of_the_rate_per_second": {"r²SCAN": 8.1, "HSE06": 8.0, "DD-PBE0": 8.0, "HISS": 8.6, "HSE06, relaxed": 8.0}, "range_in_decades": 0.5, "H's_rate_over_D's": 1.4}, "250 °C": {"prefactor_THz": 11.0, "log10_of_the_rate_per_second": {"r²SCAN": 9.4, "HSE06": 9.4, "DD-PBE0": 9.4, "HISS": 9.8, "HSE06, relaxed": 9.4}, "range_in_decades": 0.4, "H's_rate_over_D's": 1.2}, "400 °C": {"prefactor_THz": 10.0, "log10_of_the_rate_per_second": {"r²SCAN": 10.2, "HSE06": 10.2, "DD-PBE0": 10.2, "HISS": 10.5, "HSE06, relaxed": 10.2}, "range_in_decades": 0.3, "H's_rate_over_D's": 1.2}}}, {"hop": "from H on metal to a hydroxyl", "saddles_on_the_way": 1, "H_moves_Å": [1.82], "film's_change": {"furthest_move": "O by 0.50 Å", "bonds_broken": "2 Zn–O", "bonds_made": "1 Zn–O"}, "saddle": {"its_unstable_mode_moves_most": "H", "hydrogen": [{"nearest_O_Å": 1.416, "next_O_Å": 2.65, "between_those_O_Å": 2.95, "nearest_O's_metals": "Zn at 1.99 Å (4 O), Zn at 2.03 Å (4 O), Zn at 2.10 Å (4 O), Zn at 2.31 Å (4 O)", "its_metals": "Zn at 1.72 Å (3 O), Zn at 1.76 Å (3 O)", "Bader_charge_e": -0.03}], "atoms_within_3.5_Å_of_the_moving_H_xyz": "H 0.00 0.00 0.00; O -1.25 -0.66 -0.07; Zn 1.53 -0.04 0.79; Zn 0.05 1.73 -0.33; Zn -0.26 -2.36 0.23; Zn -1.94 0.40 1.60; O -0.76 1.42 -2.10; O 1.64 -2.10 0.55; O -1.38 2.15 0.97; Zn -2.36 0.45 -1.34; O 1.64 -0.08 2.74; Zn 0.91 0.64 -3.29; O 3.26 0.92 0.78; Zn -0.84 -1.91 -2.78", "imaginary_wavenumber_cm⁻¹": 978}, "end": {"hydrogen_is": "a hydroxyl", "hydrogen": [{"nearest_O_Å": 0.986, "next_O_Å": 2.45, "between_those_O_Å": 2.84, "nearest_O's_metals": "Zn at 2.02 Å (4 O), Zn at 2.10 Å (4 O), Zn at 2.11 Å (4 O)", "Bader_charge_e": 0.48}], "trapped_electrons": {"of_the_highest_filled_level": "Zn with 3 O has 18% (and gains 0.50 e), Zn with 3 O has 15% (and gains 0.43 e)", "closest_of_those_metals": "Zn–Zn at 2.51 Å, against 2.99 in the perfect film"}}, "end_over_the_start_eV": {"r²SCAN": 0.26, "HSE06": 0.25, "DD-PBE0": 0.29, "HISS": 0.36, "HSE06, relaxed": 0.24}, "barrier_eV": {"r²SCAN": 0.83, "HSE06": 0.88, "DD-PBE0": 0.92, "HISS": 0.96, "HSE06, relaxed": 0.88}, "barrier's_range_across_methods": {"eV": 0.13, "percent_of_their_mean": 14}, "zero-point_change_eV": -0.04, "rates": {"100 °C": {"prefactor_THz": 34.0, "log10_of_the_rate_per_second": {"r²SCAN": 2.3, "HSE06": 1.6, "DD-PBE0": 1.1, "HISS": 0.6, "HSE06, relaxed": 1.6}, "range_in_decades": 1.7, "H's_rate_over_D's": 2.9}, "250 °C": {"prefactor_THz": 18.0, "log10_of_the_rate_per_second": {"r²SCAN": 5.3, "HSE06": 4.8, "DD-PBE0": 4.4, "HISS": 4.0, "HSE06, relaxed": 4.8}, "range_in_decades": 1.2, "H's_rate_over_D's": 2.0}, "400 °C": {"prefactor_THz": 14.0, "log10_of_the_rate_per_second": {"r²SCAN": 6.9, "HSE06": 6.5, "DD-PBE0": 6.2, "HISS": 6.0, "HSE06, relaxed": 6.5}, "range_in_decades": 1.0, "H's_rate_over_D's": 1.7}}, "notes": ["At the end, in r²SCAN, the highest filled level lies over the conduction edge or within 0.3 eV of it, so in a larger cell the band may take its electrons."]}]}], "note_on_the_runs": "A run of rough relaxations has up to four, with the time of all and the steps of the longest.", "run_times": ["rough r²SCAN relaxations of a search, in our DFT code, 12 runs (157 atoms): 138 to 1,102 s each on 4 vCPUs (AMD EPYC, Intel Xeon).", "rough r²SCAN bands, with their saddles and descents, in our DFT code, 32 runs (157 atoms): 226 to 1,782 s each on 8 vCPUs (AMD EPYC, Intel Xeon).", "rough r²SCAN bands, with their saddles and descents, in our DFT code, 21 runs (157 atoms): 143 to 3,112 s each on 4 vCPUs (AMD EPYC, Intel Xeon).", "r²SCAN saddle search and single point, in our DFT code, 6 runs (157 atoms): 163 to 376 s each on 8 vCPUs (AMD EPYC, Intel Xeon).", "single points in HSE06, DD-PBE0, HISS, with the search for lower states, in our DFT code, 10 runs (157 atoms): 37 to 66 s each on one H100.", "HSE06 saddle search and single point, in our DFT code, 5 runs (157 atoms): 29 to 42 s each on one H100.", "r²SCAN relaxation and single point, in our DFT code, 5 runs (157 atoms): 272 to 583 s each on 8 vCPUs (Intel Xeon).", "HSE06 relaxation and single point, in our DFT code, 5 runs (157 atoms): 22 to 28 s each on one H100.", "the whole cell's rough r²SCAN force constants, by finite differences, in our DFT code, 9 runs (157 atoms): 151 to 195 s each on one H100.", "single points in r²SCAN, HSE06, DD-PBE0, HISS, with the search for lower states, in our DFT code, 3 runs (157 atoms): 38 to 44 s each on one H100."]}